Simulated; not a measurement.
{"formula": "Mg2MnHfO6", "space_group": "R3", "property": "lattice thermal conductivity", "of": {"temperature_K": 600}, "method": {"name": "the phonons' Boltzmann equation with three-phonon, four-phonon and isotope scattering but none by spins, and wave-like tunnelling between branches, on forces from r²SCAN+U", "program": "The DFT code, phono3py 4.13 and FourPhonon 1.3, with our own scripts for the force constants", "known_error": "In our test of r²SCAN near 300 K on 44 crystals that are bonded in three dimensions, it lay typically 13% above single crystals' measured values and 50% above polycrystals', and one in ten was off by a factor of 2. None of those was a metal or a magnet, or held hydrogen."}, "notes": ["The crystal is taken as perfectly ordered, and any mixing of its elements on one kind of site, as in a solid solution, would usually lower the conductivity, and greatly if their masses differ widely.", "The conductivity is a mean over directions, for the perfect lattice as it is at 0 K, whether or not that survives to this temperature.", "The force constants were fitted to the forces in 142 randomly displaced supercells, with Born charges found by perturbation theory with PBEsol+U, on the crystal as relaxed in that, with a U of 3.9 eV on Mn.", "The forces are those of the ferromagnetic state that was calculated, at 0 K. Heat that the spins carry is left out, and so is their scattering of phonons. That scattering would lower the lattice's part, above all where the spins are disordered. In our test at 300 K, MnF₂, MnO and MnTe, and NiO and Fe₂O₃ with a U, came out at 0.7 to 1.4 times their measured conductivities, but Cr₂O₃ at 3.4 times.", "The strongest bonds set the cubic forces' share, which says little of a loosely held atom.", "The carriers' medians are weighted by the heat that each mode carries, and that of the free path needn't be the product of the other two. These medians follow whichever modes still carry the heat, so more scattering can raise them.", "Branches are counted from the lowest at each wavevector.", "The phonons' mesh has 1,089 wavevectors, and a listed mode's share of the heat is that of all its equivalent wavevectors together. The modes nearest Γ also stand for the longer waves that the mesh misses, so their shares, and those of the lowest frequencies, depend on the mesh.", "Tunnelling between branches is in the conductivity, and is left out of the shares of the heat and of the medians.", "An element's sites are numbered in the order in which the structure lists them.", "The heat capacity and the diffusivity too are the vibrations' alone.", "Wavevectors q are in the reciprocal axes of the conventional cell.", "The values leave out spin–orbit coupling.", "The remaining notes are on the crystal's structure and ground state.", "In our tests on oxides, the gap in r²SCAN with a U missed measured ones by 0.5 eV on average, and was about as often too wide as too narrow.", "r²SCAN+U can choose the wrong magnetic order, or give one to a crystal that really has none."], "structure": {"cell": {"a": 5.121, "c": 13.762}, "sites": [["Mg", "3a", 0, 0, 0], ["Mg", "3a", 0, 0, 0.4936], ["Mn", "3a", 0, 0, 0.7015], ["Hf", "3a", 0, 0, 0.2088], ["O", "9b", 0.0386, 0.337, 0.7715], ["O", "9b", 0.0479, 0.6784, 0.2772]], "relaxed_in": "r²SCAN+U (U = 1.7 eV on Mn)", "starting_structure": "a calculated one from the Alexandria database"}, "values": {"conductivity_W_per_m_K": 4.4, "conductivity_by_axis_W_per_m_K": {"a": 4.5, "b": 4.5, "c": 4.4}, "isotopically_pure_conductivity_W_per_m_K": 4.5, "conductivity_in_100_nm_grains_W_per_m_K": 3.2, "conductivity_by_axis_within_one_100_nm_grain_W_per_m_K": {"a": 3.2, "b": 3.2, "c": 3.1}, "frequency_below_which_heat_is_carried_in_100_nm_grains_cm-1": {"50%": 83, "90%": 310}, "percent_of_heat_by_the_lowest_three_branches_in_100_nm_grains": 82, "lattice_thermal_diffusivity_mm2_per_s": 1.2, "isochoric_heat_capacity_MJ_per_m3_K": 3.66, "heat_carriers": {"median_free_path_nm": 34, "median_speed_km_per_s": 3.8, "median_lifetime_ps": 6.8, "percent_of_heat_capacity_that_carries_half_the_heat": 0.34}, "frequency_below_which_heat_is_carried_cm-1": {"50%": 69, "90%": 227}, "percent_of_heat_by_frequency_cm-1": {"0 to 50": 24, "50 to 100": 51, "100 to 150": 13, "150 to 200": 1, "200 to 250": 3, "250 to 300": 1, "300 to 350": 3, "over 350": 5}, "percent_of_heat_by_branch": {"1": 30, "2": 28, "3": 30, "4": 1, "5": 1, "6": 2, "7 to 30": 8}, "modes_that_carry_the_most_heat": [{"branch": 3, "at": "q = (1/11, 0, 0)", "equivalent_wavevectors": 6, "frequency_cm-1": 51, "speed_km_per_s": 7.2, "lifetime_ps": 21, "percent_of_heat": 9.7}, {"branch": 1, "at": "q = (1/11, 0, 0)", "equivalent_wavevectors": 6, "frequency_cm-1": 27, "speed_km_per_s": 3.9, "lifetime_ps": 32, "percent_of_heat": 4.5}, {"branch": 3, "at": "q = (0, 0, 1/3)", "equivalent_wavevectors": 2, "frequency_cm-1": 56, "speed_km_per_s": 6.7, "lifetime_ps": 24, "percent_of_heat": 4.4}, {"branch": 2, "at": "q = (1/11, 0, 0)", "equivalent_wavevectors": 6, "frequency_cm-1": 31, "speed_km_per_s": 4.5, "lifetime_ps": 23, "percent_of_heat": 4.1}, {"branch": 1, "at": "q = (1/11, 0, 1/3)", "equivalent_wavevectors": 6, "frequency_cm-1": 42, "speed_km_per_s": 3.8, "lifetime_ps": 24, "percent_of_heat": 3.2}, {"branch": 2, "at": "q = (0, 1/11, 1/3)", "equivalent_wavevectors": 6, "frequency_cm-1": 45, "speed_km_per_s": 4.2, "lifetime_ps": 20, "percent_of_heat": 3.2}, {"branch": 1, "at": "q = (0, 1/11, 1/3)", "equivalent_wavevectors": 6, "frequency_cm-1": 41, "speed_km_per_s": 3.8, "lifetime_ps": 22, "percent_of_heat": 3.0}, {"branch": 3, "at": "q = (1/11, 0, 1/3)", "equivalent_wavevectors": 6, "frequency_cm-1": 76, "speed_km_per_s": 6.6, "lifetime_ps": 6.9, "percent_of_heat": 2.8}], "heat_capacity_weighted_anharmonic_linewidth_percent_of_frequency": 3.0, "cubic_forces_at_classical_thermal_displacements_percent_of_harmonic": 20, "four_phonon_percent_of_heat_carrying_phonons_scattering": 6, "tunnelling_percent_of_conductivity": 12}, "ground_state": {"method": "r²SCAN+U", "program": "dft", "energy_above_hull_meV_per_atom": 83, "magnetic_order": "ferromagnetic"}, "notes_on_the_results": {"notes": ["The conductivity would be 6% higher without four-phonon scattering, and unchanged in the relaxation-time approximation.", "Our own correction for the longest sound waves, which phono3py's mesh samples poorly, gives 15% of the conductivity.", "The grains' walls are taken to scatter every phonon. The conductivity in grains includes 0.55 W/(m K) of tunnelling, which was calculated again with the walls' scattering added to the modes' widths. The values by axis within one grain include tunnelling.", "Tunnelling isn't calculated again for the mean values without four-phonon scattering and with one isotope of each element, but is held at 0.55 W/(m K).", "By the fitted force constants, the lowest optical mode at Γ is 188 cm⁻¹, moving the atoms mostly along c, with 41% of its kinetic energy on Hf, 27% on Mg (27% on Mg2), 21% on O (12% on O2) and 10% on Mn; and the lowest mode of the waves that double the cell, at q = (1/2, 0, 1/2), is 108 cm⁻¹, with 79% of its kinetic energy on Hf, 11% on O and 10% on Mg. A mode can be low because its atoms are heavy, so these shares needn't show which atom is held most loosely.", "A separate calculation of its harmonic spectrum, by frozen waves, found no imaginary mode at its own wavevectors."]}, "run_times": {"this_property": ["Drawing of randomly displaced supercells: 1 s on 4 vCPUs (AMD EPYC).", "r²SCAN+U single point, 114 runs (spin-polarised): from 9 s (30 atoms, 18 k-points) to 33 s (50 atoms, 12 k-points) on 16 vCPUs, summing to 37 min.", "r²SCAN+U single point, 32 runs (spin-polarised): from 29 s (30 atoms, 9 k-points) to 63 s (40 atoms, 2×2×2 k-mesh) on 4 vCPUs (Intel Xeon), summing to 23 min.", "PBEsol+U single point, 2 runs (10 atoms, spin-polarised): 12 s (98 k-points) and 30 s (432 k-points) on 4 vCPUs (Intel Xeon).", "PBEsol+U relaxation (10 atoms, 98 k-points, spin-polarised, 6 steps): 21 s on 4 vCPUs (Intel Xeon).", "PBEsol+U single point with band energies (10 atoms, 432 k-points, bands at 92 k-points, spin-polarised): 12 s on 16 vCPUs (Intel Xeon).", "PBEsol+U single point with band energies, 3 runs (10 atoms, 432 k-points, spin-polarised): from 29 s (bands at 7 k-points) to 31 s (bands at 19 k-points) on 4 vCPUs (Intel Xeon), summing to 90 s.", "PBEsol+U DFPT permittivity and Born charges with their ground state (10 atoms, 162 k-points, further k-points of its own for the field's response, spin-polarised): 41 s on 16 vCPUs (Intel Xeon).", "phono3py and FourPhonon, phonon Boltzmann transport with three-phonon scattering and randomly sampled four-phonon processes, after a fit of force constants to given forces (10 atoms, 1,089 three-phonon q-points): 4.1 min on 16 vCPUs (Intel Xeon).", "Together these used 13 vCPU-hours."]}}